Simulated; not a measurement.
{"formula": "Y5Rh4Ir", "space_group": "P4/mmm", "property": "orbital make-up of the electronic states", "method": {"name": "r²SCAN, with Löwdin's projections of the states", "program": "our DFT code", "known_error": "In our tests on 61 crystals, our DFT code and VASP agreed within 0.05 eV on a centre and 1 point on a share nine times in ten, but another choice of orbitals often changes a share by 10 to 60% of itself, and typically moves a centre by 0.1 eV, or by 0.3 for an early metal's d and 0.7 for a metal's p."}, "notes": ["Our DFT code projects the states on free atoms' orbitals, made orthogonal by Löwdin's method, and our own script averages over energy, so counts and shares are approximate.", "A shell's centre is the mean energy of the middle 80% of its filled states, over all its element's atoms, and its marks are the means around their 10% and 90% points. Its count includes its share of the bonds, so a formally empty shell has one too.", "Energies are from the Fermi level, and states are counted down to −12 eV, or −17 for Y 4d. A shell may have gaps between its marks, so its centre is a mean and needn't be a level. Weight in a distant band can pull a mark far out, and the centre too.", "Densities of states are of both spins, and are converged to about 5%, except beside narrow peaks and in dips. Those at the Fermi level are averaged over about 0.1 eV, so beside a steep edge they take in its tail.", "The rest of the states lies in shells that aren't named, such as most elements' outer s, or in no orbital, as between the atoms. Most metals' empty p shells aren't projected on, so their neighbours' counts and shares take in part of that weight.", "The d shell of Y is wide enough to take in part of the neighbours' states, so its weight in the filled states and at the Fermi level can be too high.", "These states are calculated without spin–orbit coupling, which would split Ir 5d."], "caution": "The crystal's structure or ground state is in some doubt; see the notes after the results.", "structure": {"cell": {"a": 3.422, "c": 17.025}, "sites": [["Y", "1a", 0, 0, 0], ["Y", "2g", 0, 0, 0.1999], ["Y", "2g", 0, 0, 0.4004], ["Rh", "2h", 0.5, 0.5, 0.0999], ["Rh", "2h", 0.5, 0.5, 0.2989], ["Ir", "1d", 0.5, 0.5, 0.5]], "relaxed_in": "r²SCAN", "starting_structure": "a calculated one from the Alexandria database"}, "values": {"filled_shells": {"Y 4d": {"electrons_per_atom": 2.0, "centre_eV": -2.61, "lower_mark_eV": -3.9, "upper_mark_eV": -0.8}, "Rh 4d": {"electrons_per_atom": 8.4, "centre_eV": -2.45, "lower_mark_eV": -3.5, "upper_mark_eV": -1.4}, "Ir 5d": {"electrons_per_atom": 8.1, "centre_eV": -2.64, "lower_mark_eV": -3.8, "upper_mark_eV": -1.5}}, "states_at_the_fermi_level_per_eV_per_atom": 0.4, "mean_states_per_eV_per_atom_in_ranges_from_the_fermi_level": {"−1.5 to 0 eV": 0.48, "−0.3 to 0 eV": 0.31, "0 to 0.3 eV": 0.44, "0 to 1.5 eV": 0.61}, "shares_at_the_fermi_level_percent": {"Rh 4d": 39, "Y 4d": 32, "Ir 5d": 12, "the rest": 17}, "states_at_the_fermi_level_per_eV_per_atom_of_its_element": {"Y 4d": 0.26, "Rh 4d": 0.39, "Ir 5d": 0.46}}, "ground_state": {"method": "r²SCAN", "program": "our DFT code", "energy_above_hull_meV_per_atom": 7, "magnetic_order": "ferromagnetic", "kind_of_order_is_decided_in_this_method": false}, "notes_on_the_results": {"notes": ["Within 1.5 eV of the Fermi level the density of states, per eV and atom and averaged over about 0.1 eV, is highest (0.94) at the lower end of that range. Within 1.5 eV of the Fermi level it is lowest (0.31) at −0.20 eV.", "The remaining notes are on the crystal's structure and ground state.", "The magnetic order is undecided, since the lowest states are too close to rank with confidence. DFT often gives a metal weak moments that the real one lacks, so this one's may not be real."]}, "run_times": {"this_property": ["Our DFT code, r²SCAN single point with density of states, 2 runs (10 atoms, 1,444-point k-mesh for the density of states, spin-polarised): 41 s (300 k-points) and 98 s (1,024 k-points) on 16 vCPUs (AMD EPYC)."]}}